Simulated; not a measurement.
{"formula": "SrLaAuSn", "space_group": "F-43m", "property": "optical response and colour of a metal", "method": {"name": "r²SCAN", "program": "dft", "known_error": "In our tests on 21 metals, its reflectance near 633 nm missed the measured one by 4 percentage points in the median, but by 19 to 28 in copper, TiN and AuAl₂, and in an earlier test by 38 in VN."}, "notes": ["The spectrum is that of independent particles, without local fields or spin–orbit coupling. The free electrons' damping isn't calculated, but taken as 0.1 eV. The transitions between bands are smeared by 0.1 eV, and their lifetimes, which would smooth peaks and dips, are left out.", "A reflectance is a flat surface's at normal incidence, and the colour is that of its mirror reflection in daylight. They and ε are means over polarisations. The film is free-standing and has that mean ε, and the sunlight is AM1.5G. The sphere is far smaller than the wavelength, and a value for a range is a mean over photon energy. The dip is the lowest clear local minimum from 390 to 750 nm, and its place is only rough.", "r²SCAN puts the filled d bands of Au too high, so any transitions from them begin too low, in a true metal by some tenths of an eV. r²SCAN misplaces the f levels of La, so the transitions from or to them are unreliable."], "caution": "Some of these results are doubtful; see the notes after them.", "structure": {"cell": {"a": 7.819}, "sites": [["Sr", "4a", 0, 0, 0], ["La", "4b", 0.5, 0.5, 0.5], ["Au", "4c", 0.25, 0.25, 0.25], ["Sn", "4d", 0.75, 0.75, 0.75]], "relaxed_in": "r²SCAN", "starting_structure": "a calculated one from the Alexandria database"}, "values": {"unscreened_plasma_energy_of_free_electrons_eV": null, "lowest_plasmon_eV": null, "interband_onset_eV": null, "reflectance_percent": {"450 nm": 60, "550 nm": 60, "633 nm": 53, "650 nm": 51}, "permittivity_at_633_nm": {"ε1": 4.2, "ε2": 22}, "dip_in_reflectance": {"wavelength_nm": 720, "reflectance_percent": 48}, "interband_ε2": {"0.5 eV": 111, "0.75 eV": 50, "1 eV": 25, "1.25 eV": 36, "1.5 eV": 20, "2 eV": 23, "3 eV": 6.6, "5 eV": 6.1}, "colour_CIELAB": {"L*": 81, "a*": -5, "b*": -1, "C*": 5}, "sunlight_absorbed_by_an_opaque_piece_percent": 43, "daylight_through_a_10_nm_film_percent": 21, "absorption_of_a_small_sphere_in_water_um2_per_um3": {"400 to 700 nm": 21, "700 to 1350 nm": 5.9}, "mean_interband_ε2_from_800_to_2500_nm": 44}, "ground_state": {"method": "r²SCAN", "program": "dft", "energy_above_hull_meV_per_atom": 51, "magnetic_order": "none"}, "notes_on_the_results": {"notes": ["In this method it is a semimetal, whose few free carriers depend on how the Fermi level is smeared. Their plasma energy comes out about 0.4 eV, which is too rough to count as a value, and the plasmon gets none either.", "Up to 8 eV, the mean ε₂ of the transitions between bands has local peaks of 115 at 0.6 eV, 24 at 2.1 eV, 7.5 at 3.7 eV and 8.8 at 5.4 eV. It is already over 1 at 0.3 eV, the lowest energy that is looked at, so no onset is given.", "Between 0.5 and 5 eV, a small sphere of it in water absorbs with its most prominent peak at 4.20 eV, where its cross-section for each volume is 77 μm² per μm³ and ε is −1.1 + 4.5i. The sphere's plasmon needs ε₁ near −3.5 and a small ε₂.", "The remaining notes are on the crystal's structure and ground state.", "The ground state's bands, in r²SCAN, touch or overlap only slightly, and that functional can close a real gap."]}, "run_times": {"this_property": ["r²SCAN single point with independent-particle optics (4 atoms, 7×7×7 k-mesh, 77 bands, k·p interpolation between the k-points): 25 s on 4 vCPUs (AMD EPYC)."]}}